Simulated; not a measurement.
{"formula": "BaIn2O4", "space_group": "P2_1/m", "property": "point defect", "of": {"defect": "Cl on O's site", "site": ["O", "2e", 0.0396, 0.25, 0.6946]}, "method": {"name": "r²SCAN supercell at one k-point, searched from several starting structures in PBEsol, relaxed in VASP, given its energies by single points in our DFT code, corrected for its size, and set against HSE06's band edges", "program": "VASP 6.6.1 for the supercells' structures, with our DFT code for their energies, our DFT code for the band edges and the permittivity, and pydefect 0.10.1 for the correction", "known_error": "Twenty donors' levels were 0.15 eV from measured ones on average, but the seven deeper than 0.1 eV were 0.4 off and the worst 1.4; formation energies were 0.5 eV off for Schottky and Frenkel pairs, nearly all in halides, and a like calculation of neutral oxygen vacancies was 0.8 eV off. All those tests but the oxygen vacancies' had VASP's energies for the supercells, and not our DFT code's. The cells weren't relaxed again in our DFT code, which would usually change the energies only slightly."}, "notes": ["The remaining notes are on the crystal's structure and ground state.", "The gap in r²SCAN is typically 20 to 30% too narrow, by our tests."], "caution": "Some of these results are doubtful; see the notes after them.", "structure": {"cell": {"a": 6.379, "b": 4.352, "c": 8.09, "beta": 101.19}, "sites": [["Ba", "2e", 0.2315, 0.25, 0.4267], ["In", "2e", 0.3457, 0.25, 0.8684], ["In", "2e", 0.8442, 0.25, 0.8883], ["O", "2e", 0.0396, 0.25, 0.6946], ["O", "2e", 0.1454, 0.25, 0.0702], ["O", "2e", 0.5593, 0.25, 0.6895], ["O", "2e", 0.6376, 0.25, 0.0693]], "relaxed_in": "r²SCAN", "starting_structure": "a calculated one from the Open Quantum Materials Database"}, "values": {"host_band_gap_eV": 3.7, "stable_charges": [1, 0], "further_charges_may_be_stable": true, "transition_levels": [{"charges": "+1/0", "above_valence_band_eV": 3.67, "below_conduction_band_eV": 0.03, "kind": "shallow donor"}], "formation_energy_with_fermi_level_at_valence_band_top_eV": {"+1": -1.02, "0": 2.66}, "formation_energy_with_fermi_level_in_mid_gap_eV": 0.83, "growth_for_these_energies": {"favours_the_defect": "most", "chemical_potentials_from_elements_at_0_K_eV": {"Cl": -3.14, "O": -3.07}, "in_equilibrium_with": ["solid In₂O₃ from the Materials Project", "solid InO from Alexandria", "solid Ba₂InO₃Cl from the Materials Project"]}}, "ground_state": {"method": "r²SCAN", "program": "our DFT code", "energy_above_hull_meV_per_atom": 0, "magnetic_order": "none"}, "notes_on_the_results": {"notes": ["Charges from +1 to −1 were calculated, in a supercell of 70 atoms whose images lie 10.2 Å apart. There, at one mean-value k-point, away from Γ, VASP relaxed twelve defect structures with PBEsol, and then, with r²SCAN, the best at each charge that the defect held. A relaxation stops, often at its first step in the second functional, once it is predicted to gain under 4 meV more in the first or 8 meV in the second, and that gain is counted. One that runs out of steps may have up to 50 meV left. The size correction (after Kumagai and Oba) uses a static permittivity of 10.5 to 13.6 by axis. Of three sites it is on the one that is lowest at a charge of +1, by 0.07 and 1.68 eV in PBEsol. Its other charges were started only there, and on another site its levels may differ. Of the four sites that O has, only three were calculated.", "Aligned by the mean electrostatic potential, HSE06's valence-band top lies 0.72 eV below r²SCAN's, and its conduction-band bottom 0.21 eV above r²SCAN's, whose gap is 2.78 eV with the supercell's settings. Unless it is said below, a deep level stays put while those edges move, so its depth changes by that edge's shift.", "The formation energies and levels are from single points in our DFT code with r²SCAN, at the same k-point, on the structures that VASP relaxed: the perfect cell's and the defect's at a charge of +1. The elements' energies are our DFT code's too, as the chemical potentials are. The structures, the spins, the orbitals that decide which states count and the band masses are VASP's. So are r²SCAN's own gap and band edges above.", "The level (+1/0) is shallow: no deeper state of its electron was found by a search that began in PBEsol, and a hydrogen-like model with a calculated band mass of 0.34 free-electron masses binds it by roughly 0.03 eV.", "At a charge of +1, it has 2 In at 2.56 to 2.63 Å and 3 Ba at 2.87 to 3.02 Å, where O had 2 In at 2.18 Å and 3 Ba at 2.69 to 2.83 Å, and lies 0.3 Å off the site.", "At a charge of −1 the extra electrons spread widely from each of the search's usual starting structures that settled in PBEsol, whose conduction band lies too low. So four distorted starting structures were relaxed again at a k-point where that band lies 0.61 eV higher. None gave a settled structure with those electrons localised in the gap. A DX centre isn't ruled out.", "Cl₂ and O₂ are taken as no richer than at 1000 K and 1 bar, and all else is at 0 K. With the Fermi level less than 1.02 eV above the valence-band top its energy is below zero, so it would form until it had pushed the Fermi level back. The supercell's shape and volume were held, and the strain around this Cl reaches its images, so the formation energies may be too high or too low.", "Only the nearest neighbours are listed, so longer bonds may be left out. HSE06 often makes so wide a gap too narrow, by a few tenths of an eV or, in the widest, by over 2 eV, so levels may lie further from one edge or both than is given, and one just inside the true gap may be missed. The edges' error also passes into the formation energies of charged states, and of those with a shallow or localised carrier."]}, "run_times": {"this_property": ["Our DFT code, r²SCAN single point (14 atoms, 48 k-points): 9 s on 4 vCPUs (AMD EPYC).", "Our DFT code, HSE06 single point with band energies (14 atoms, 50 k-points, bands at 1 k-point): 73 s on 16 vCPUs (AMD EPYC).", "Our DFT code, r²SCAN single point with band energies (14 atoms, 80 k-points, bands at 4 k-points): 11 s on 4 vCPUs (AMD EPYC).", "Our DFT code, r²SCAN DFPT Γ-point phonons, permittivity and Born charges with their ground state (14 atoms, 72 k-points, further k-points of its own for the field's response): 38 s on 16 vCPUs (AMD EPYC).", "pydefect, finite-size charge corrections, 15 runs: 2 to 3 s each on 4 vCPUs (AMD EPYC), summing to 34 s.", "Our DFT code, r²SCAN single point, 2 runs (70 atoms, 1 k-point): 28 s (charged cell) and 38 s on 4 vCPUs (Intel Xeon).", "Its runs, timed or not, include those on the perfect crystal, and any on an element, but not those behind its hull of competing phases."]}}